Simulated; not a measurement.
{"formula": "Ca2Ni4PtAs3", "space_group": "P-4m2", "property": "electric field gradients and quadrupole couplings", "method": {"name": "r²SCAN", "program": "our DFT code", "known_error": "In our tests on 74 crystals, 83 quadrupole couplings of various elements lay typically 10% from the measured ones, and within 25% four times in five, though small ones can be far off."}, "notes": ["The gradients are for atoms at rest. Vzz is the tensor's principal value of largest size. A coupling is the size of eQVzz/h, for the isotope's tabulated quadrupole moment Q (Stone, IAEA, INDC(NDS)-0833, 2021). A site's number counts its element's sites in the structure's order.", "Spin–orbit coupling is left out, which can move the gradients at and beside Pt. In our tests it moved some heavy elements' by next to nothing, and Bi's in Bi₂Se₃ by over half."], "caution": "Some of these results are doubtful; see the notes after them.", "values": {"sites": {"Ca": {"Vzz_1e21_V_per_m2": -0.66, "asymmetry": 0.56, "isotope": "43Ca", "quadrupole_coupling_size_MHz": 0.649, "highest_NQR_line_MHz": 0.134}, "Ni1": {"Vzz_1e21_V_per_m2": 0.65, "asymmetry": 0.0, "isotope": "61Ni", "quadrupole_coupling_size_MHz": 2.56, "highest_NQR_line_MHz": 1.28}, "Ni2": {"Vzz_1e21_V_per_m2": 1.59, "asymmetry": 0.0, "isotope": "61Ni", "quadrupole_coupling_size_MHz": 6.22, "highest_NQR_line_MHz": 3.11}, "Ni3": {"Vzz_1e21_V_per_m2": 2.53, "asymmetry": 0.37, "isotope": "61Ni", "quadrupole_coupling_size_MHz": 9.92, "highest_NQR_line_MHz": 5.07}, "Pt": {"Vzz_1e21_V_per_m2": null}, "As1": {"Vzz_1e21_V_per_m2": -8.82, "asymmetry": 0.0, "Vzz_axis": "along c", "isotope": "75As", "quadrupole_coupling_size_MHz": 66.3, "highest_NQR_line_MHz": 33.2}, "As2": {"Vzz_1e21_V_per_m2": -1.59, "asymmetry": 0.7, "Vzz_axis": "along c (towards a neighbouring Ni)", "isotope": "75As", "quadrupole_coupling_size_MHz": 12.0, "highest_NQR_line_MHz": 6.46}}}, "structure": {"cell": {"a": 4.064, "c": 9.776}, "sites": [["Ca", "2g", 0, 0.5, 0.2499], ["Ni", "1a", 0, 0, 0], ["Ni", "1b", 0.5, 0.5, 0], ["Ni", "2g", 0, 0.5, 0.6387], ["Pt", "1c", 0.5, 0.5, 0.5], ["As", "1d", 0, 0, 0.5], ["As", "2g", 0, 0.5, 0.8727]], "relaxed_in": "r²SCAN", "starting_structure": "a calculated one from the Alexandria database"}, "ground_state": {"method": "r²SCAN", "program": "our DFT code", "energy_above_hull_meV_per_atom": 83, "magnetic_order": "none"}, "notes_on_the_results": {"notes": ["In 10²¹ V/m², Vzz comes out as +1.11 (asymmetry 0.00) at Pt. That isn't given as a value, since it's what is left of large parts that cancel, on which our codes have disagreed.", "By Löwdin's projections, As1's p orbital along the axis of Vzz holds 1.33 electrons, and the two across it 1.23 each on average; As2's p orbital along the axis of Vzz holds 1.31 electrons, and the two across it 1.34 each on average. These counts move charge from anions to cations, so they compare only between sites with like neighbours, and to about 0.03 electron. In our tests an imbalance of under 0.2 electron followed the gradient poorly.", "The gradient at Ni1, Ni2 and Ni3 is less sure than the known error says. In our repeats of gradients over 0.3 × 10²¹ V/m² that passed our other checks, our DFT code's and VASP's sizes differed by over a quarter at 17 of 48 sites of Ni and 12 of 44 of Ir, against 4% of all others.", "At Ca, Ni1, Ni2 and Ni3, a coarser mesh of k-points may change the gradient by up to a quarter, or by 0.04 × 10²¹ V/m² where it is small."]}, "run_times": {"this_property": ["Our DFT code, r²SCAN single point with electric field gradients (10 atoms, 2,352 k-points): 60 s on 16 vCPUs (Intel Xeon).", "Our DFT code, r²SCAN single point with electric field gradients (10 atoms, 1,152 k-points): 2.0 min on 4 vCPUs (Intel Xeon).", "Our DFT code, r²SCAN single point (10 atoms, 576 k-points): 54 s on 4 vCPUs (Intel Xeon).", "Together these used 28 vCPU-minutes."]}}